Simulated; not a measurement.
{"formula": "Pd3Te2", "space_group": "R32", "property": "surface energy and work function", "of": {"face": "(1 1 -2 0)", "terminations": ["2 Te, with 2 Pd at 0.83 Å beneath it as cut", "Pd, with 2 Pd at 0.90 Å beneath it as cut"]}, "method": {"name": "r²SCAN on a slab", "program": "dft", "known_error": "In our r²SCAN tests, work functions were 0.2 eV too low on average and up to 0.7 (37 faces of 16 crystals), and five elements' mean surface energies within 21% of measurement; compounds' are untested."}, "notes": ["The surface stress is rough: in our test on one face of a metal, it went from 0.8 to 1.9 N/m with the mesh and the thickness.", "The cut breaks 12.6 Pd–Te (2.68 to 2.69 Å) and 6.3 Pd–Pd (2.89 Å) bonds per nm², for the two new faces together.", "The slab's two sides differ, so its energy and stress are their means, and any pair of numbers is in the order of the terminations.", "The slab is bare and stoichiometric. A learned potential (PET-OMat) chose its cut and starting positions, from which r²SCAN relaxed it, with its middle held. A reconstruction may have been missed, and no other thickness was tried.", "The values leave out spin–orbit coupling."], "values": {"mean_surface_energy_J_per_m2": 0.79, "work_function_eV": [5.06, 4.55], "mean_tensile_surface_stress_averaged_over_directions_N_per_m": 0.3, "outer_atoms_move_out_from_slab_middle_A": [{"Te": 0.01}, {"Pd": -0.28}]}, "structure": {"cell": {"a": 6.8, "c": 8.066}, "sites": [["Pd", "9d", 0.2451, 0, 0], ["Te", "6c", 0, 0, 0.2611]], "relaxed_in": "r²SCAN", "starting_structure": "a calculated one from the Open Quantum Materials Database", "slab": {"atoms": 25, "thickness_A": 17.0, "surface_cell": {"a": 4.76, "b": 6.66, "gamma": 91.7}}}, "ground_state": {"method": "r²SCAN", "program": "dft", "energy_above_hull_meV_per_atom": 0, "magnetic_order": "none"}, "notes_on_the_results": {"notes": ["Another cut of this face gives 0.82 J/m², as the mean of its two sides."]}, "run_times": {"this_property": ["The learned potential PET-OMat, first guess at the structure, which DFT may not use (5 atoms): 10 s on 4 vCPUs (AMD EPYC).", "The learned potential PET-OMat, screening and relaxations of candidate slabs, 3 runs (at most 112 atoms): from 42 s (1 face) to 3.0 min (12 faces) on 16 vCPUs, summing to 4.4 min.", "r²SCAN relaxation in a fixed cell, 4 runs (cell with vacuum): from 24 s (15 atoms, 64 k-points, 4 steps) to 3.2 min (50 atoms, 24 k-points, 6 steps) on 16 vCPUs, summing to 7.8 min.", "r²SCAN single point, 6 runs: from 30 s (15 atoms, 144 k-points, cell with vacuum) to 4.0 min (50 atoms, 60 k-points, cell with vacuum) on 16 vCPUs (AMD EPYC), summing to 11 min.", "r²SCAN single point, 2 runs (5 atoms): 72 s (2,016 k-points) and 2.5 min (2,160 k-points) on 4 vCPUs (AMD EPYC).", "Together these used 6.4 vCPU-hours.", "These runs were for 4 cuts of its faces together."]}}